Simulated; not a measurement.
{"formula": "Zn3BeSe4", "space_group": "P-43m", "property": "point defect", "of": {"defect": "Nd on Zn's site"}, "method": {"name": "HSE06 supercell at one k-point, with the atoms held where r²SCAN left them after a search in PBEsol, and corrected for its size, with the 4f electrons of Nd held in the core, as many as Nd³⁺ has", "program": "VASP 6.6.1, with our DFT code for the band gap and the permittivities, and pydefect 0.10.1 for the correction", "known_error": "This sort of defect wasn't checked systematically, but donors' levels deeper than 0.1 eV were 0.3 eV from measured ones on average, and anion vacancies' 0.5 eV; any level at which the 4f shell of Nd gains or loses an electron is missing, and so is any charge that needs one."}, "notes": ["This Nd has its usual valence at a charge of +1, so at −1 the last electrons may be trapped on the host's atoms beside it. Only the nearest neighbours are listed, so longer bonds may be left out.", "The remaining notes are on the crystal's structure and ground state.", "The gap in r²SCAN is typically 20 to 30% too narrow, by our tests."], "caution": "Some of these results are doubtful; see the notes after them.", "values": {"host_band_gap_eV": 2.99, "stable_charges": [1, -1], "transition_levels": [{"charges": "+1/-1", "above_valence_band_eV": 2.83, "below_conduction_band_eV": 0.16}]}, "structure": {"cell": {"a": 5.54}, "sites": [["Zn", "3c", 0, 0.5, 0.5], ["Be", "1a", 0, 0, 0], ["Se", "4e", 0.2367, 0.2367, 0.2367]], "relaxed_in": "r²SCAN", "starting_structure": "a calculated one, made by putting other elements into a structure from the Materials Project or the Crystallography Open Database and relaxing it with the learned potential PET-OMat"}, "ground_state": {"method": "r²SCAN", "program": "our DFT code", "energy_above_hull_meV_per_atom": 17, "magnetic_order": "none"}, "notes_on_the_results": {"notes": ["Charges from +1 to −3 were calculated, in a supercell of 48 atoms whose images lie 9.6 Å apart. There, at one mean-value k-point, away from Γ, VASP relaxed 18 defect structures with PBEsol, and then, with r²SCAN, the best at each charge that the defect held. A relaxation stops, often at its first step in the second functional, once it is predicted to gain under 4 meV more in the first or 8 meV in the second, and that gain is counted. One that runs out of steps may have up to 50 meV left. The size correction (after Kumagai and Oba) uses a static permittivity of 9.0.", "VASP then ran HSE06 on four of the defect's structures and on the perfect cell, with the atoms held. Those are the states that were stable in r²SCAN or might become so, and the hybrid hasn't tested any other charge. The valence-band top is the perfect cell's highest level, moved by r²SCAN's step from its k-point to the true top, and the gap of 3.0 eV is HSE06's by our DFT code.", "As the Fermi level rises through the gap, the defect's charge goes from +1 to −1. (+1/−1) lies 2.83 eV above the valence-band top and 0.16 eV below the conduction-band bottom. It takes more than one electron at once (negative U), and there the charge 0 lies 0.10 eV higher.", "Counting from the valence-band top, the study from r²SCAN's energies, in the same gap, has (+1/−1) at 2.73 eV.", "At a charge of +1, it has 4 Se at 2.76 Å, where Zn had 4 Se at 2.44 Å. At a charge of −1, it has 4 Se at 2.77 to 2.89 Å and 2 Zn at 3.06 Å, where Zn had 4 Se at 2.44 Å, and lies 0.3 Å off the site, and 2 Zn atoms have moved 0.8 to 0.9 Å towards the defect's site.", "At a charge of −3 at least one starting structure didn't settle, or rearranged the whole cell, and is left out. The 4f electrons of Nd are held in the core, so any band edge, level or trapping that they would bring is left out.", "HSE06 often makes so wide a gap too narrow, by a few tenths of an eV or, in the widest, by over 2 eV, so levels may lie further from one edge or both than is given, and one just inside the true gap may be missed."]}, "run_times": {"this_property": ["Our DFT code, r²SCAN single point (8 atoms, 54 k-points): 6 s on 4 vCPUs (AMD EPYC).", "Our DFT code, HSE06 single point (8 atoms, 54 k-points): 13 s on 16 vCPUs (AMD EPYC).", "Our DFT code, r²SCAN single point with band energies (8 atoms, 108 k-points, bands at 4 k-points): 8 s on 4 vCPUs (AMD EPYC).", "Our DFT code, r²SCAN DFPT Γ-point phonons, permittivity and Born charges with their ground state (8 atoms, 5×5×5 k-mesh, further k-points of its own for the field's response): 22 s on 16 vCPUs (AMD EPYC).", "pydefect, finite-size charge corrections, 28 runs: 2 to 5 s each on 4 vCPUs (AMD EPYC), summing to 83 s.", "Its runs, timed or not, include those on the perfect crystal, and the semilocal search for the defect's structures."]}}